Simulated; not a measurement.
{"formula": "CsNaTiO3", "space_group": "Cmcm", "property": "point defect", "of": {"defect": "F on O's site", "site": ["O", "8e", 0.2885, 0, 0]}, "method": {"name": "HSE06 supercell at one k-point, with the atoms held where r²SCAN left them after a search in PBEsol, and corrected for its size", "program": "VASP 6.6.1, with our DFT code for the band gap and the permittivities, and pydefect 0.10.1 for the correction"}, "notes": ["Charges from +1 to −1 were calculated, in a supercell of 72 atoms whose images lie 11.2 Å apart. There, at one mean-value k-point, away from Γ, VASP relaxed eleven defect structures with PBEsol, and then, with r²SCAN, the best at each charge that the defect held. A relaxation stops, often at its first step in the second functional, once it is predicted to gain under 4 meV more in the first or 8 meV in the second, and that gain is counted. One that runs out of steps may have up to 50 meV left. The size correction (after Kumagai and Oba) uses a static permittivity of 7.4 to 16.1 by axis. Of two sites it is on the one that is lowest at a charge of +1, by 0.19 eV in PBEsol. Its other charges were started only there, and on another site its levels may differ.", "Only the nearest neighbours are listed, so longer bonds may be left out.", "In such a compound of Ti, HSE06's gap may be too wide as well as too narrow, and the levels' depths err with it.", "The remaining notes are on the crystal's structure and ground state.", "In a wide-gap oxide of Ti, V, Nb, Ta, Mo or W, the gap in r²SCAN is typically 0 to 15% below the measured edge of absorption, by our tests."], "caution": "Some of these results are doubtful; see the notes after them.", "structure": {"cell": {"a": 6.007, "b": 11.207, "c": 5.627}, "sites": [["Cs", "4c", 0, 0.2317, 0.25], ["Na", "4c", 0, 0.9265, 0.25], ["Ti", "4c", 0, 0.5484, 0.25], ["O", "4c", 0, 0.7045, 0.25], ["O", "8e", 0.2885, 0, 0]], "relaxed_in": "r²SCAN", "starting_structure": "a calculated one from the Materials Project"}, "values": {"host_band_gap_eV": 5.16, "stable_charges": [1, 0], "transition_levels": [{"charges": "+1/0", "above_valence_band_eV": 4.44, "below_conduction_band_eV": 0.72}]}, "ground_state": {"method": "r²SCAN", "program": "our DFT code", "energy_above_hull_meV_per_atom": 0, "magnetic_order": "none"}, "notes_on_the_results": {"notes": ["VASP then ran HSE06 on two of the defect's structures and on the perfect cell, with the atoms held. Those are the states that were stable in r²SCAN or might become so, and the hybrid hasn't tested any other charge. The valence-band top is the perfect cell's highest level, moved by r²SCAN's step from its k-point to the true top, and the gap of 5.2 eV is HSE06's by our DFT code.", "As the Fermi level rises through the gap, the defect's charge goes from +1 to 0. (+1/0) lies 4.44 eV above the valence-band top and 0.72 eV below the conduction-band bottom. No negative state was found to be stable in the gap.", "Counting from the valence-band top, the study from r²SCAN's energies, in the same gap, has (+1/0) at 4.23 eV.", "At a charge of +1, it has 2 Ti at 2.20 Å, 2 Na at 2.38 Å and 1 O at 2.54 Å, where O had 2 Ti at 1.97 Å, 2 Na at 2.38 Å and 1 O at 2.54 Å. At a charge of 0, with one unpaired electron and 78% of the atoms' spin on two Ti, it has 2 Ti at 2.23 Å, 2 Na at 2.33 Å and 1 O at 2.56 Å, where O had 2 Ti at 1.97 Å, 2 Na at 2.38 Å and 1 O at 2.54 Å.", "At a charge of −1 the extra electrons spread widely from each of the search's usual starting structures that settled in PBEsol, whose conduction band lies too low. So four distorted starting structures were relaxed again at a k-point where that band lies 0.17 eV higher. None gave a settled structure with those electrons localised in the gap. A DX centre isn't ruled out."], "on_the_method": {"known_error": "Twenty donors' levels were 0.13 eV from measured ones on average, but the eight deeper than 0.1 eV were 0.3 off and the worst 1.2."}}, "run_times": {"this_property": ["Our DFT code, r²SCAN single point (12 atoms, 48 k-points): 11 s on 4 vCPUs (Intel Xeon).", "Our DFT code, HSE06 single point with band energies, 2 runs (12 atoms, 36 k-points, bands at 1 k-point): 20 s each on 16 vCPUs (AMD EPYC).", "Our DFT code, r²SCAN single point with band energies (12 atoms, 90 k-points, bands at 4 k-points): 15 s on 4 vCPUs (Intel Xeon).", "Our DFT code, r²SCAN DFPT Γ-point phonons, permittivity and Born charges with their ground state (12 atoms, 48 k-points, further k-points of its own for the field's response): 19 s on 16 vCPUs (AMD EPYC).", "pydefect, finite-size charge corrections, 12 runs: 1 to 3 s each on 4 vCPUs, summing to 24 s.", "Its runs, timed or not, include those on the perfect crystal, and the semilocal search for the defect's structures."]}}